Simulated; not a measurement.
{"formula": "Co2Ni", "space_group": "Cmcm", "property": "magnetic moments under pressure", "method": {"name": "r²SCAN, from cells of slightly less and more volume with the shape and atoms relaxed, at 0 K", "program": "dft", "known_error": "In our tests of r²SCAN on three strongly magnetic metals, the net moment's fall with pressure was within 12% of the measured one in two of them, but three times too small in YFe₂, and in 29 crystals whose d ln m/d ln V was 1 or more, another meta-GGA found no magnetic order in half, and typically differed by a factor of two in the rest."}, "notes": ["The remaining notes are on the crystal's structure and ground state.", "r²SCAN puts the magnetic metals Cr, Fe and Co too low in energy beside many of their compounds, so one that has been made can seem unstable, most of all where that element is among its competing phases.", "r²SCAN can give a metal moments that are too large, or that the real one lacks, and can choose the wrong order."], "values": {"log_moment_slope_with_log_volume": 0.47, "hydrostatic_bulk_modulus_GPa": 227}, "structure": {"cell": {"a": 7.41, "b": 4.304, "c": 3.984}, "sites": [["Co", "8g", 0.1675, 0.1626, 0.25], ["Ni", "4c", 0, 0.6608, 0.25]], "relaxed_in": "r²SCAN", "starting_structure": "a calculated one from the Alexandria database"}, "ground_state": {"method": "r²SCAN", "program": "dft", "energy_above_hull_meV_per_atom": 15, "magnetic_order": "ferromagnetic"}, "notes_on_the_results": {"notes": ["With 2% less and more volume (steps of 0.02 in ln V), and the shape and atoms relaxed, in the same magnetic order, the pressure changes by +4.77 and −4.33 GPa, which is a bulk modulus of 227 GPa. Each 1% of volume changes a by 0.34%, b by 0.34% and c by 0.32%.", "The integral of the spin density's size, which is 1.71 μB per atom, changes by −0.95% when squeezed and by +0.94% when stretched, so d ln m/d ln V is 0.47. The net moment changes by −0.029 and +0.029 μB per formula unit."]}, "run_times": {"this_property": ["r²SCAN relaxation in a fixed cell, 6 runs (6 atoms, 1,344 k-points, spin-polarised): from 14 s (1 step) to 30 s (4 steps) on 16 vCPUs (AMD EPYC), summing to 2.2 min."]}}